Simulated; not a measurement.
{"property": "adsorption energy", "adsorbate": "W(NtBu)2(NMe2)2", "adsorbate_name": "bis(tert-butylimido)bis(dimethylamido)tungsten", "adsorbate_formula": "C12H30N4W", "surface": "bare rutile SnO₂(110)", "series": ["Adsorption of compounds of W on bare rutile SnO₂(110), changing the ligands", "Adsorption of W(NtBu)2(NMe2)2 on bare oxides, changing the oxide", "Adsorption of W(NtBu)2(NMe2)2 on rutile SnO₂(110), changing how the surface is ended"], "definition": "The energy of the slab with one adsorbate, less those of the relaxed clean slab and the free adsorbate, so that a negative one means binding. It has no zero-point, thermal or spin–orbit term.", "method": "Plane-wave PAW DFT, with a dipole correction and Gaussian smearing of 0.01 eV, extrapolated to none. r²SCAN+rVV10 relaxed the slabs at a cutoff of 570 eV with the Γ point. rev-vdW-DF2, RPBE-D3 and HSE06-D3 are self-consistent single points on those structures, at 510 eV. D3 is the dftd3 library's, with zero damping for RPBE and Becke–Johnson damping for HSE06. The free adsorbate is in a box, at Γ, relaxed from a conformer that the learned potential OrbMol chose. The DFT code's cutoffs are the middle of a smooth edge, and its single points have its search for lower electronic states. The slab's runs have no spin, and that with the adsorbate was tested for a magnetic state. This state may have a partly filled band, so it and the clean slab also had single points with a Γ-centred 3×3 mesh. Those raise its energy in r²SCAN+rVV10 by 0.06 eV (2% of the first value), and give the values here. The structures were relaxed on the first mesh, from which the levels, moments and other properties come too. The lowest few structures were ranked again on the denser mesh, which gives the other relaxed structures' energies.", "slab": "The slab was cut from the bulk crystal, with 4 trilayers, of which the lowest 2 are held. Its back is bare and relaxed. Its pattern was then repeated in a wider cell. Its cell has 128 O and 64 Sn, and one adsorbate on one side, which is 0.58 per nm².", "search": "The learned potential PET-MAD with D3 and another learned potential proposed poses from 240 starts and 48 further moves. DFT took a few steps in 10 trials, and went on to relax 5. The search was for the whole molecule, and didn't look for its reactions, whose products may lie much lower. Starts were put in contact, so a barrier may lie between the gas and a structure here.", "known_errors": "Against 25 measured energies of small molecules on bare MgO, TiO₂ and ZnO, r²SCAN+rVV10 passed our check. It missed them by 0.12 eV on average (20% of their mean), always binding too strongly, and changes between like cases by 0.08 eV (23%). The other methods' errors in the energies were 9% in rev-vdW-DF2, 17% in RPBE-D3, 24% in HSE06-D3 and 19% in ωB97M-V. None of those adsorbates had W, so this case counts as unchecked. In 76 adsorptions of molecules on silicon and, less often, its oxide and nitride, mostly weak ones, the mean differences from our values corrected to CCSD(T) were 8% (0.05 eV) for r²SCAN+rVV10, 10% for rev-vdW-DF2, 12% for ωB97M-V, 15% for RPBE-D3 and 17% for HSE06-D3. In 70 random cases, two searches that were at least as thorough as this one differed by over 0.05 eV in five (by up to 1.2 eV, or about 50%), and in a sixth only one of them found a minimum with the molecule whole. So a lower structure is missed in a few per cent or more. In 25 cases, 1.3 to 2 times the area moved the energy by 0.02 eV on average (1%), and 0.19 at most. In 27 cases on nine crystalline faces, a slab half as thick again moved it by 0.01 eV on average (1%) and 0.08 at most, but on rutile TiO₂(110) the thickness moved it by up to 0.3 eV (12%).", "notes": ["Binding on this face changes with the number of layers. On the bare slab, split water is bound about 0.1 eV (6%) more weakly than with five or six."], "doubts": ["Some of these results are doubtful; see the notes after them."], "adsorption_energy_eV": {"r²SCAN+rVV10": -3.0, "rev-vdW-DF2": -2.51, "RPBE-D3": -2.33, "HSE06-D3": null}, "why_null": {"HSE06-D3": "It was run only on the first mesh, which is too coarse for this state."}, "agreement": "The 3 functionals agree on the sign. They span 0.67 eV, or 22% of r²SCAN+rVV10's value.", "energy_from_the_free_adsorbate_on_the_first_mesh_which_is_too_coarse_eV": {"r²SCAN+rVV10": -3.06, "rev-vdW-DF2": -2.59, "RPBE-D3": -2.4, "HSE06-D3": -2.97}, "in_r²SCAN+rVV10": {"geometry": {"about": "A bond here is a distance within 0.4 Å of the sum of two covalent radii, or 0.3 Å with H.", "binding": "Its W is bonded to 1 O of the surface; 1 of its N is bonded to 1 Sn of the surface.", "bonds_to_the_surface": {"adsorbate W (which had bonds to 4 N) to surface O (which had bonds to 2 Sn)": {"ang": [2.05], "bond_index_ICOBI": [0.48]}, "adsorbate N (which had bonds to 2 C and 1 W) to surface Sn (which had bonds to 5 O)": {"ang": [2.25], "bond_index_ICOBI": [0.54]}}, "height_of_its_lowest_N_over_the_outermost_O_ang": 0.92, "its_most_changed_bonds_free_and_adsorbed_ang": {"W–N": [[1.965, 2.324], [1.965, 2.066], [1.766, 1.754], [1.766, 1.763]], "C–N": [[1.45, 1.492], [1.45, 1.487], [1.451, 1.42], [1.45, 1.435]], "C–H": [[1.098, 1.133], [1.099, 1.11], [1.098, 1.091], [1.088, 1.081]]}, "angles_free_and_adsorbed_deg": {"at its bonded N": [[111.7, 124.0, 124.3], [104.6, 106.3, 109.9]]}, "largest_move_in_the_slab_but_for_H_ang": {"Sn": 0.29}, "shortest_distance_to_its_periodic_images_ang": 5.71}, "parts_of_the_energy_on_the_first_mesh_eV": {"straining_the_slab": 1.08, "straining_the_adsorbate": 2.68, "between_its_periodic_images_without_the_slab": -0.01, "joining_the_two_in_those_shapes": -6.81}, "rVV10's_term_within_the_whole_eV": -1.19, "bader_charges_e": {"net_on_the_adsorbate's_atoms": 0.51, "at_its_closest_bonds_before_and_after": {"adsorbate W (which had bonds to 4 N)": [2.5, 2.56], "surface O (which had bonds to 2 Sn)": [-1.22, -1.31], "adsorbate N (which had bonds to 2 C and 1 W)": [-1.22, -1.17], "surface Sn (which had bonds to 5 O)": [2.53, 2.5]}}, "dipole_of_the_free_adsorbate_debye": 0.48, "shift_of_the_vacuum_level_on_adsorption_eV": -1.44, "other_relaxed_structures": [{"binding": "Its W is bonded to 2 O of the surface; 1 of its N is bonded to 1 O of the surface; 1 of its N is bonded to 1 Sn of the surface.", "closest_bonds": ["adsorbate W (which had bonds to 4 N) to surface O (which had bonds to 2 Sn), 2.08 Å", "adsorbate N (which had bonds to 2 C and 1 W) to surface O (which had bonds to 2 Sn), 1.44 Å"], "energy_from_the_same_zero_eV": -2.26}], "structure": {"about": "In Å, from the slab's nearest atom, with z along the outward normal.", "cell_ang": [[14.447, 0.0, 0.0], [-6.233, 11.884, 0.0], [0.0, 0.0, 37.0]], "adsorbate": ["W -0.75 0.35 1.88", "C 1.39 -0.23 4.96", "C 0.84 1.12 4.47", "C 1.96 2.16 4.45", "C -0.30 1.58 5.38", "N 0.36 0.91 3.13", "H 2.23 -0.54 4.34", "H 0.62 -0.99 4.92", "H 1.73 -0.13 5.99", "H 1.58 3.15 4.20", "H 2.44 2.22 5.43", "H 2.72 1.89 3.71", "H -1.08 0.81 5.43", "H -0.75 2.50 5.00", "H 0.07 1.76 6.39", "C -3.95 1.27 4.07", "C -3.77 0.29 2.91", "C -4.13 -1.13 3.37", "C -4.71 0.66 1.75", "N -2.41 0.29 2.44", "H -3.31 0.98 4.91", "H -3.70 2.28 3.77", "H -4.99 1.26 4.41", "H -4.11 -1.83 2.53", "H -3.44 -1.47 4.14", "H -5.14 -1.13 3.79", "H -4.57 1.69 1.42", "H -5.76 0.57 2.06", "H -4.53 -0.05 0.94", "C -2.02 3.23 1.72", "N -0.97 2.48 0.99", "C 0.30 3.20 1.31", "H -2.03 4.29 1.43", "H -3.00 2.82 1.50", "H -1.84 3.15 2.79", "H 1.18 2.66 0.97", "H 0.38 3.29 2.39", "H 0.28 4.23 0.92", "C 1.10 -2.03 1.88", "N -0.25 -1.64 2.12", "C -1.11 -2.78 2.30", "H 1.77 -1.17 1.81", "H 1.18 -2.60 0.91", "H 1.46 -2.73 2.64", "H -2.13 -2.47 2.49", "H -0.74 -3.41 3.12", "H -1.11 -3.41 1.39"], "nearest_atoms_of_the_slab": ["O 0.00 0.00 0.00", "O -3.01 5.76 0.07", "Sn -1.39 2.69 -1.22", "O -5.11 -0.59 -1.31", "O -0.58 4.62 -1.26", "O 2.91 1.28 0.06", "Sn 1.68 -3.20 -1.45", "O 0.65 2.38 -1.48", "O -2.72 -1.68 0.02", "O -0.33 -2.80 -1.20", "O -3.44 3.09 -1.14", "Sn 1.39 4.27 -1.53", "Sn -4.29 1.28 -1.49", "O 2.50 -1.31 -1.19", "Sn 1.58 0.57 -1.23", "O -6.29 1.62 -1.17", "O -0.17 7.19 0.09", "O -2.32 0.84 -1.31", "O -5.57 -3.15 0.09", "Sn -1.17 -4.67 -1.48", "O -5.83 4.24 0.10", "Sn -4.16 -2.46 -1.12", "O 0.81 -5.04 -1.18", "O 3.38 3.88 -1.22", "Sn -1.58 6.47 -1.12", "O 3.69 -3.52 -1.19", "O -3.17 -4.32 -1.18", "O 2.24 6.10 -1.19"]}}, "orbital_levels_from_the_vacuum_eV": {"about": "A thin slab's edges differ from a thick crystal's, and may be those of either face. An empty level within 1.2 eV of the vacuum is left out.", "r²SCAN+rVV10": {"clean_slab_over_the_whole_zone": {"highest_filled": -7.84, "lowest_empty": -6.4}, "free_adsorbate": {"highest_filled": -4.67}, "with_the_adsorbate_on_the_mesh": {"highest_filled": -5.19, "lowest_empty": -4.96, "shares_of_those_on_the_adsorbate": [0.79, 0.14]}}, "HSE06": {"clean_slab_over_the_whole_zone": {"highest_filled": -8.65, "lowest_empty": -6.23}, "free_adsorbate": {"highest_filled": -5.24}, "with_the_adsorbate_on_the_mesh": {"highest_filled": -5.47, "lowest_empty": -5.1, "shares_of_those_on_the_adsorbate": [0.86, 0.07]}}}, "notes_on_the_results": {"doubts": ["It counts as whole, but has 1 W–N bond stretched by over 18%, and so has gone part of the way to a reaction.", "With the adsorbate the slab has little or no gap in r²SCAN+rVV10, so the energy may depend more than usual on the cell, the mesh and the functional."]}, "runs_below": "They are those on the slab with its adsorbate, and any that ran out of memory. The references' had like inputs, and are left out with their warnings. The first steps were stopped after six on purpose, which the DFT code can call a failure.", "run_times": ["relaxations with a learned potential, and not DFT (239 atoms): 81 s on one shared H100.", "search for poses with the learned potential PET-MAD-S 1.6.0 and D3 (239 atoms): 4,036 s on 16 vCPUs (Intel Xeon).", "r²SCAN+rVV10 first steps from several poses in the DFT code, 3 runs (239 atoms): 705 to 2,963 s each on 8 vCPUs (AMD EPYC, Intel Xeon).", "r²SCAN+rVV10 relaxation, 5 runs (239 atoms): 597 to 1,454 s each on 8 vCPUs (AMD EPYC, Intel Xeon).", "r²SCAN+rVV10 single point, 3 runs (239 atoms): 762 to 1,152 s each on 16 vCPUs (Intel Xeon).", "rev-vdW-DF2 and RPBE single points (239 atoms): 183 s on 8 vCPUs (Intel Xeon).", "HSE06 single point (239 atoms): 1,299 s on 16 vCPUs (Intel Xeon).", "run in the DFT code that needed more memory: 2,641 s on 8 vCPUs (Intel Xeon).", "r²SCAN+rVV10 single point, 3 runs (239 atoms): 495 to 1,547 s each on 32 vCPUs (Intel Xeon).", "rev-vdW-DF2 single point (239 atoms): 260 s on 32 vCPUs (Intel Xeon).", "RPBE single point (239 atoms): 421 s on 32 vCPUs (Intel Xeon)."]}